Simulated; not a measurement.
{"material": "amorphous SiO₂", "defect": "interstitial O", "method": "These results are calculated by density functional theory, in the hybrid HSE06 unless a key names another functional. The film is modelled by 6 periodic cells, with no surface, which were chosen from 12 for a low energy, a wide gap and few dangling bonds. First the learned potential PET-MAD-S 1.6 quenched them from the melt at about 80 K/ps, with springs to keep hot anions from pairing. r²SCAN then aged each by keeping whichever of over 100 local disturbances lowered it, and r²SCAN+rVV10 relaxed it to zero stress. Plain r²SCAN then relaxed its atoms once more. Each site is a random hollow of a cell. The film only relaxes about the defect, and isn't melted or annealed with it. The search can move the defect by a bond or more, and to another place at each charge. Our plane-wave PAW DFT code relaxed each charge at fixed volume and spin, first in r²SCAN (500 eV) from distorted starts and from the neighbouring charges' structures, and then in HSE06 (450 eV) from the best of those, at the k-point (¼, ¼, ¼), with Γ too for the band edges. Spin–orbit coupling and zero-point motion are left out. Charged cells have Kumagai and Oba's correction, and vertical levels that of Gake et al., both in our own code, with the film's dielectric constants from perturbation theory in r²SCAN, at Γ in one to three of its cells.", "known_error": "In our tests, mostly on vacancies, H and main-group guests in oxides and nitrides, a site's thermodynamic level in HSE06 moved by 0.05 eV in VASP at the same structures (root mean square), by 0.2 in a cell four times as large, and by 0.2 with 60% more starts, which moved a mean of six sites by 0.1. Most hardly moved, and a few by 1 eV or more. Those starts moved HSE06's vertical levels by 0.4 eV, and formation energies in both HSE06 and r²SCAN by 0.2, apart from two sites in Si₃N₄. Where we compared them, HSE06's gaps of such cells lay from about 1.5 eV under measured ones (SiO₂ and AlN) to about 1 over (Nb₂O₅), so whether a level near an edge is in a real film's gap isn't settled.", "check_against_measurements": "In HSE06, eleven vertical levels in amorphous oxides were 0.9 eV from measured absorption, photoemission and detrapping energies (root mean square), which misses our bar of 0.6, though an absorption also has the attraction that these leave out. The error in a change was 1.2 eV, against 2.1 for predicting none. HSE06's thermodynamic levels in two silicate glasses failed against redox potentials in melts: under 80% of pairs were in order, and changes were worse than predicting none. A melt compensates each charge and these cells don't, and the errors follow the defect's charge, by about 1 eV for each unit.", "warnings": ["Some of these results are doubtful; see the notes after them."], "definitions": "A level is the Fermi level at which two relaxed charges are equal in energy, whatever barrier lies between them. A vertical level keeps the atoms of its first charge, and has no attraction between electron and hole. Each method's edges are its own highest filled and lowest empty levels of the same cell with nothing added. They can be tail states, and they and the film's own traps can lie on the miscoordinated atoms that a fast quench leaves. U is the level at which a charge gains an electron less that at which it loses one. It is given only at sites where every carrier is on or beside the defect, so its mean needn't be the difference of the mean levels. A carrier counts as spread if under about half of it lies in a sphere of 15 atoms' volume. So small a cell can't hold a shallow, hydrogen-like state. A state with no unpaired electron is spin-restricted. Each method has its own state of each charge, which is the lowest that it found, except that one with a spread carrier has to be 0.7 eV lower to count, and one with a carrier trapped elsewhere 0.5 eV. Charges that weren't tried can be lower, as the film itself can trap further carriers. A bond is any contact within 0.45 Å of the covalent radii's sum that no third atom bridges at over 80°. Formation energies have the Fermi level at the method's own valence edge, and exchange atoms with O₂ molecules. They leave out what the glass itself gained, where undoing the defect shows a gain. An atom's spin or share is that in its Voronoi cell.", "charges_tried": ["+1", "0", "−1", "−2"], "site": "4 of 6", "place_angstrom": [6.48, 0.81, 6.71], "the_host_cells_atoms_by_number_of_bonds_in_r2scan": {"O": {"2": 72}, "Si": {"4": 36}}, "structure_before_relaxing_made_from_the_r2scan_host": {"lattice_angstrom": [[11.41, 0.223, 0.147], [0.223, 12.046, -0.093], [0.147, -0.094, 12.041]], "positions_angstrom": {"O1": [6.45, 6.72, 9.76], "O2": [2.23, 5.91, 9.3], "O3": [4.02, 2.93, 5.45], "O4": [10.4, 8.56, 7.47], "O5": [5.74, 7.65, 3.22], "O6": [7.11, 5.96, 4.76], "O7": [0.32, 7.21, 5.34], "O8": [8.82, 6.35, 10.98], "O9": [1.37, 2.46, 5.57], "O10": [2.19, 7.84, 0.59], "O11": [10.82, 7.59, 9.81], "O12": [8.54, 3.82, 3.38], "O13": [9.56, 9.75, 0.67], "O14": [0.62, 6.13, 2.06], "O15": [2.11, 3.49, 10.1], "O16": [2.99, 0.72, 0.73], "O17": [9.32, 1.79, 11.4], "O18": [7.53, 3.39, 10.34], "O19": [2.1, 5.39, -0.1], "O20": [8.38, 8.29, 9.2], "O21": [4.98, 0.57, 4.84], "O22": [0.73, 9.84, 1.33], "O23": [10.17, 10.09, 9.67], "O24": [11.16, 5.97, 7.54], "O25": [3.62, 11.52, 2.97], "O26": [10.0, 3.88, 6.52], "O27": [7.49, 8.54, 4.92], "O28": [10.43, 8.42, 2.69], "O29": [8.2, 3.86, 0.78], "O30": [3.13, 5.92, 2.19], "O31": [2.86, -0.24, 10.22], "O32": [2.95, 11.1, 7.57], "O33": [11.42, 5.29, 10.76], "O34": [10.65, 7.32, 0.34], "O35": [8.27, 2.16, 5.46], "O36": [7.47, 8.48, 11.68], "O37": [3.11, 10.21, 0.08], "O38": [9.35, 5.94, 2.15], "O39": [6.85, 1.59, 12.06], "O40": [8.44, 2.44, 8.03], "O41": [0.8, 11.22, 8.96], "O42": [5.89, 10.27, 3.75], "O43": [2.76, 7.3, 4.4], "O44": [5.35, 11.64, 11.32], "O45": [9.19, 6.81, 5.99], "O46": [11.1, 11.71, 11.49], "O47": [2.26, 4.69, 4.49], "O48": [6.73, 4.58, 8.16], "O49": [2.59, 4.38, 7.09], "O50": [1.54, 11.88, 5.49], "O51": [7.61, 9.15, 2.22], "O52": [5.39, 0.44, 1.81], "O53": [3.8, 2.08, 2.99], "O54": [6.28, 2.6, 3.87], "O55": [11.81, 1.99, 10.95], "O56": [10.29, 11.2, 2.79], "O57": [11.46, 3.49, 8.66], "O58": [3.84, 10.42, 5.31], "O59": [6.74, 5.4, 2.25], "O60": [1.11, 9.35, 10.81], "O61": [11.14, 1.33, 4.03], "O62": [2.44, 7.03, 6.97], "O63": [10.72, 1.42, 1.46], "O64": [1.68, 9.3, 5.96], "O65": [4.7, 5.42, 4.09], "O66": [1.8, 1.4, 8.53], "O67": [9.22, 4.8, 8.84], "O68": [4.54, 5.96, 8.07], "O69": [8.6, 1.27, 3.06], "O70": [7.46, 11.13, 0.4], "O71": [6.77, 7.05, 7.12], "O72": [10.57, 1.37, 6.57], "Si73": [7.89, 2.45, 3.93], "Si74": [8.23, 4.77, 2.11], "Si75": [3.82, 0.72, 2.11], "Si76": [6.12, 0.23, 0.39], "Si77": [1.97, 6.35, 1.17], "Si78": [8.0, 2.65, 11.69], "Si79": [2.95, 5.78, 7.85], "Si80": [3.76, 11.54, 11.54], "Si81": [0.41, 1.15, 5.37], "Si82": [2.25, 11.88, 8.77], "Si83": [7.95, 3.77, 8.85], "Si84": [1.83, 7.72, 5.65], "Si85": [2.46, 10.69, 6.08], "Si86": [10.61, 7.2, 6.61], "Si87": [1.05, 2.46, 9.49], "Si88": [10.56, 6.99, 1.92], "Si89": [4.66, 11.19, 4.19], "Si90": [10.52, 4.55, 7.9], "Si91": [2.54, 3.59, 5.66], "Si92": [7.95, 9.63, 0.71], "Si93": [9.93, 8.66, 9.0], "Si94": [10.43, 6.55, 10.97], "Si95": [10.15, 0.79, 2.86], "Si96": [11.5, 10.68, 10.33], "Si97": [10.6, 9.87, 1.92], "Si98": [6.05, 6.09, 3.54], "Si99": [10.74, 1.23, 11.89], "Si100": [1.75, 9.32, 0.18], "Si101": [3.17, 5.84, 3.8], "Si102": [6.7, 8.92, 3.54], "Si103": [7.73, 7.46, 10.43], "Si104": [1.66, 4.98, 10.49], "Si105": [4.8, 2.09, 4.31], "Si106": [9.32, 2.41, 6.65], "Si107": [7.63, 7.13, 5.74], "Si108": [6.13, 6.09, 8.27], "O109": [6.48, 0.81, 6.71]}}, "gap_in_hse06_ev": 7.47, "gap_in_r2scan_ev": 6.37, "levels": [{"charges": "+1/0", "above_valence_edge_in_hse06_ev": 0.97, "below_conduction_edge_in_hse06_ev": 6.5, "above_valence_edge_in_r2scan_ev": 0.11}, {"charges": "0/−1", "above_valence_edge_in_hse06_ev": 4.31, "below_conduction_edge_in_hse06_ev": 3.16, "above_valence_edge_in_r2scan_ev": 3.27}, {"charges": "−1/−2", "above_valence_edge_in_hse06_ev": 4.84, "below_conduction_edge_in_hse06_ev": 2.63, "above_valence_edge_in_r2scan_ev": 3.96}], "vertical_levels": [{"from_charge": "+1", "to_charge": "0", "above_valence_edge_in_hse06_ev": 2.93, "below_conduction_edge_in_hse06_ev": 4.54}, {"from_charge": "0", "to_charge": "+1", "above_valence_edge_in_hse06_ev": -0.29, "below_conduction_edge_in_hse06_ev": 7.76, "notes_on_hse06": ["Here it lies within the valence band."]}, {"from_charge": "−1", "to_charge": "0", "above_valence_edge_in_hse06_ev": 1.2, "below_conduction_edge_in_hse06_ev": 6.27}, {"from_charge": "−1", "to_charge": "−2", "above_valence_edge_in_hse06_ev": 7.83, "below_conduction_edge_in_hse06_ev": -0.36, "notes_on_hse06": ["Here it lies within the conduction band."]}, {"from_charge": "−2", "to_charge": "−1", "above_valence_edge_in_hse06_ev": 2.96, "below_conduction_edge_in_hse06_ev": 4.51}], "u_by_charge_in_hse06_ev": {"0": 3.33, "−1": 0.53}, "states_in_hse06": [{"charge": "+1", "unpaired_electrons": 1, "carriers": "on or beside the defect", "lowest_of_the_charges_tried_at_fermi_levels": "below 0.97 eV", "formation_energy_in_hse06_ev": 0.62, "formation_energy_in_r2scan_ev": 1.38, "correction_included_in_hse06_ev": 0.47, "bonds_of_the_added_O": "O at 1.30, Si at 1.77 Å", "O_atoms_that_moved_over_1.2_angstrom_and_may_have_moved_the_defect": 1, "new_bonds_between_anions": ["O54–O109 at 1.30 Å"], "atoms_with_most_spin": [{"atom": "O109", "spin": 0.5}, {"atom": "O54", "spin": 0.46, "from_the_added_atom_angstrom": 1.3, "bonds": "O at 1.30, Si at 1.79 Å"}], "unpaired_electrons_tried_in_either_method": [1, 3], "starts": {"HSE06": 1, "r²SCAN": 28}, "largest_force_ev_per_angstrom": 0.008, "relaxed_positions_of_atoms_that_moved_over_0.15_angstrom": {"O2": [2.29, 6.05, 9.38], "O3": [3.76, 2.95, 5.55], "O4": [10.16, 8.48, 7.42], "O5": [5.66, 7.72, 3.4], "O6": [6.98, 5.93, 4.86], "O9": [1.21, 2.6, 5.68], "O10": [2.09, 7.77, 0.42], "O16": [2.89, 0.58, 0.7], "O17": [9.6, 2.08, 11.67], "O18": [7.6, 3.19, 10.32], "O20": [8.3, 8.41, 9.35], "O21": [4.81, 0.56, 4.88], "O23": [10.19, 10.17, 9.47], "O25": [3.74, 11.38, 2.88], "O27": [7.5, 8.49, 5.06], "O29": [7.96, 3.92, 0.78], "O30": [3.05, 6.05, 2.23], "O35": [8.43, 2.14, 5.32], "O36": [7.47, 8.39, 11.84], "O37": [3.13, 10.11, -0.05], "O38": [9.27, 6.02, 2.05], "O39": [7.13, 1.39, 12.06], "O40": [8.35, 2.38, 7.91], "O42": [6.03, 10.34, 3.87], "O45": [9.19, 6.64, 5.9], "O46": [11.0, 11.76, 11.32], "O48": [6.67, 4.52, 8.28], "O49": [2.5, 4.56, 7.13], "O50": [1.71, 12.0, 5.54], "O51": [7.67, 9.01, 2.39], "O52": [5.3, 0.73, 1.74], "O53": [3.46, 1.95, 3.06], "O54": [5.86, 2.83, 4.08], "O55": [12.02, 1.94, 10.88], "O56": [10.52, 11.18, 2.85], "O60": [1.09, 9.41, 10.67], "O61": [11.38, 1.34, 4.02], "O62": [2.45, 7.2, 7.06], "O63": [11.2, 1.25, 1.4], "O66": [1.95, 1.44, 8.46], "O69": [9.04, 1.37, 2.83], "O70": [7.23, 10.99, 0.71], "O71": [6.89, 6.97, 7.25], "Si73": [8.36, 2.44, 3.77], "Si74": [8.12, 4.88, 2.06], "Si79": [2.96, 5.93, 7.92], "Si91": [2.35, 3.75, 5.75], "Si92": [7.91, 9.55, 0.88], "Si95": [10.55, 0.73, 2.78], "Si96": [11.5, 10.75, 10.18], "Si99": [10.95, 1.24, 11.86], "Si100": [1.73, 9.29, 0.03], "Si102": [6.73, 8.91, 3.69], "Si105": [4.31, 2.01, 4.42], "O109": [6.67, 1.97, 3.54]}}, {"charge": "0", "unpaired_electrons": 0, "carriers": "on or beside the defect", "lowest_of_the_charges_tried_at_fermi_levels": "above 0.97 eV and below 4.31 eV", "formation_energy_in_hse06_ev": 1.59, "formation_energy_in_r2scan_ev": 1.49, "bonds_of_the_added_O": "O at 1.45, Si at 1.65 Å", "O_atoms_that_moved_over_1.2_angstrom_and_may_have_moved_the_defect": 1, "new_bonds_between_anions": ["O54–O109 at 1.45 Å"], "unpaired_electrons_tried_in_either_method": [0, 2], "starts": {"HSE06": 2, "r²SCAN": 32}, "largest_force_ev_per_angstrom": 0.014, "relaxed_positions_of_atoms_that_moved_over_0.15_angstrom": {"O3": [3.79, 2.9, 5.54], "O4": [10.25, 8.54, 7.44], "O9": [1.21, 2.62, 5.67], "O10": [2.17, 7.75, 0.42], "O12": [8.69, 3.89, 3.32], "O16": [2.91, 0.6, 0.78], "O17": [9.41, 1.8, 11.67], "O18": [7.63, 3.21, 10.31], "O22": [0.78, 9.76, 1.2], "O35": [8.33, 2.14, 5.29], "O36": [7.5, 8.4, 11.8], "O40": [8.35, 2.41, 7.89], "O49": [2.53, 4.53, 7.13], "O50": [1.68, 12.01, 5.64], "O53": [3.66, 2.01, 3.03], "O54": [6.66, 2.2, 3.22], "O56": [10.56, 11.18, 2.82], "O61": [11.43, 1.31, 4.02], "O62": [2.44, 7.17, 7.06], "O63": [11.15, 1.31, 1.41], "O69": [9.02, 1.31, 2.88], "Si73": [8.21, 2.4, 3.72], "Si91": [2.4, 3.71, 5.73], "Si95": [10.53, 0.74, 2.8], "Si100": [1.78, 9.26, 0.04], "Si105": [4.56, 2.12, 4.39], "O109": [5.91, 3.03, 4.14]}}, {"charge": "−1", "unpaired_electrons": 1, "carriers": "on or beside the defect", "lowest_of_the_charges_tried_at_fermi_levels": "above 4.31 eV and below 4.84 eV", "formation_energy_in_hse06_ev": 5.9, "formation_energy_in_r2scan_ev": 4.76, "correction_included_in_hse06_ev": 0.37, "bonds_of_the_added_O": "Si at 1.66 Å", "O_atoms_that_moved_over_1.2_angstrom_and_may_have_moved_the_defect": 1, "atoms_with_most_spin": [{"atom": "O109", "spin": 0.87}], "other_minima": [{"uncorrected_energy_over_this_in_hse06_ev": 0.12, "unpaired_electrons": 1}], "unpaired_electrons_tried_in_either_method": [1], "starts": {"HSE06": 2, "r²SCAN": 37}, "largest_force_ev_per_angstrom": 0.037, "relaxed_positions_of_atoms_that_moved_over_0.15_angstrom": {"O3": [3.71, 2.62, 5.45], "O9": [1.15, 2.59, 5.65], "O17": [9.33, 1.7, 11.63], "O18": [7.64, 3.25, 10.31], "O21": [5.22, 0.65, 4.89], "O25": [3.65, 11.71, 3.14], "O31": [2.74, -0.13, 10.37], "O32": [3.03, 11.08, 7.71], "O35": [8.37, 2.04, 5.3], "O40": [8.35, 2.42, 7.91], "O50": [1.61, 11.96, 5.69], "O53": [4.05, 2.22, 3.02], "O54": [6.48, 2.3, 3.43], "O56": [10.45, 11.16, 2.83], "O58": [3.96, 10.58, 5.44], "O61": [11.29, 1.25, 4.07], "O63": [11.02, 1.34, 1.46], "O69": [8.85, 1.26, 2.89], "Si73": [8.02, 2.35, 3.76], "Si75": [3.92, 0.84, 2.23], "Si85": [2.57, 10.76, 6.19], "Si89": [4.75, 11.35, 4.29], "Si95": [10.37, 0.73, 2.84], "Si105": [5.05, 2.24, 4.44], "O109": [5.88, 3.33, 5.37]}}, {"charge": "−2", "unpaired_electrons": 0, "lowest_of_the_charges_tried_at_fermi_levels": "above 4.84 eV", "formation_energy_in_hse06_ev": 10.74, "formation_energy_in_r2scan_ev": 8.72, "correction_included_in_hse06_ev": 1.49, "bonds_of_the_added_O": "Si at 1.67, Si at 1.69 Å", "O_atoms_that_moved_over_1.2_angstrom_and_may_have_moved_the_defect": 1, "other_minima": [{"uncorrected_energy_over_this_in_hse06_ev": 0.33, "unpaired_electrons": 0}], "unpaired_electrons_tried_in_either_method": [0], "starts": {"HSE06": 2, "r²SCAN": 19}, "largest_force_ev_per_angstrom": 0.03, "relaxed_positions_of_atoms_that_moved_over_0.15_angstrom": {"O4": [10.08, 8.59, 7.52], "O5": [5.74, 7.38, 3.04], "O6": [7.0, 5.73, 4.83], "O7": [0.18, 7.46, 5.48], "O10": [2.32, 7.79, 0.49], "O12": [8.71, 3.72, 3.35], "O13": [9.51, 9.79, 0.81], "O14": [0.73, 6.12, 1.95], "O17": [9.31, 1.55, 11.59], "O18": [7.65, 3.2, 10.37], "O19": [2.29, 5.36, -0.09], "O20": [8.28, 8.37, 9.42], "O21": [4.92, 0.73, 4.53], "O22": [0.75, 9.7, 1.22], "O24": [11.0, 6.06, 7.53], "O25": [3.46, 11.56, 2.95], "O27": [7.17, 8.39, 4.96], "O30": [3.22, 6.05, 2.33], "O32": [3.09, 11.22, 7.62], "O36": [7.46, 8.33, 11.88], "O38": [9.55, 5.8, 2.1], "O42": [5.63, 10.11, 3.64], "O43": [2.41, 7.52, 4.33], "O45": [9.08, 6.84, 5.86], "O46": [11.32, 11.68, 11.45], "O47": [2.24, 4.84, 4.53], "O48": [6.64, 4.47, 8.33], "O50": [1.59, 11.97, 5.62], "O52": [5.28, 0.26, 1.75], "O53": [3.8, 2.2, 2.72], "O54": [6.51, 2.22, 3.58], "O55": [11.7, 2.08, 10.92], "O56": [10.57, 11.13, 2.87], "O58": [3.88, 10.57, 5.33], "O59": [6.93, 5.44, 2.29], "O61": [11.33, 1.33, 4.04], "O63": [10.97, 1.32, 1.46], "O64": [1.74, 9.42, 6.16], "O65": [4.54, 6.13, 4.68], "O69": [8.85, 1.16, 3.02], "O70": [7.36, 11.0, 0.37], "O71": [6.84, 6.91, 7.21], "Si73": [8.05, 2.32, 3.83], "Si77": [2.15, 6.34, 1.19], "Si78": [8.04, 2.52, 11.78], "Si84": [1.72, 7.86, 5.74], "Si85": [2.56, 10.8, 6.15], "Si86": [10.41, 7.28, 6.61], "Si92": [7.9, 9.56, 0.86], "Si95": [10.4, 0.71, 2.87], "Si98": [5.85, 5.7, 3.61], "Si101": [3.13, 6.1, 3.97], "Si102": [6.45, 8.72, 3.5], "Si103": [7.71, 7.39, 10.58], "Si105": [4.91, 2.59, 3.91], "Si107": [7.47, 6.98, 5.7], "O109": [5.16, 4.19, 3.43]}}], "notes_on_the_results": {"warnings": ["HSE06 often shares a hole between two O in silica, as at five of our six sites of Al there, where spin resonance finds it on one."]}}